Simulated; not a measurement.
{"material": "amorphous Sn₅₉Al₂₅Ga₁₆ oxide", "family": "amorphous oxide semiconductors", "design": {"base": "Sn", "second": "Ga", "second_percent": 16, "third": "Al", "third_percent": 25, "fourth": null, "fourth_percent": 0}, "nominal_atomic_percent": {"Al": 8.94, "Ga": 5.72, "O": 64.22, "Sn": 21.11}, "method": "One cell of this glass, which learned potentials quenched from the melt and DFT then relaxed. One cell's values scatter about the glass's. Springs kept the hot anions from pairing. So fast a quench leaves more disorder than a real glass has, and the composition may really crystallise or unmix. VASP then calculated the cells in r²SCAN+rVV10 at one k-point, without spin. A learned potential proposes how the ions follow a strain or a field, and directions in which it slides are pinned. That can leave one cell's modulus a fifth too high. The moduli are Voigt's averages, an upper bound. Neighbours are counted within 1.32 times the cation's usual distance to its three nearest anions, and their means are over the cations. The mean bond length averages each kind of bond's median. The formation energy is from the elements' crystals and molecules, with no correction. The electrons' responses are plain r²SCAN's. The spectrum is of independent electrons on a finer mesh, with the empty bands raised by HSE06's shift. Tauc's line is fitted where α is 30,000 to 200,000 per cm, and no gap is given where it ends well below the cells' lowest transitions. The index is at 633 nm, from ε∞ in a finite field, with that spectrum's dispersion.", "check_against_measurements": {"summary": "Against measurements on dense films and bulk glasses of oxides and oxynitrides, this method's mean error, and its root-mean-square error in a change, were: density 1% low and 5% (45 cases); Young's modulus 18% low and 21% (29 cases); index 1% high and 3% (34 cases); dielectric constant κ 3% low and 37% (76 cases); Tauc gap 13% low and 23% (31 cases, and 1 with no value). Over amorphous materials of all sorts, they were 1% high and 2% for 50 bond lengths, and 1% high and 13% for 53 coordination numbers. No formation energy or thermal conductivity was compared.", "properties": {"density": {"bar": "met", "least_change_taken_as_resolved": "12%"}, "Young's modulus": {"bar": "missed, with an error in a change of 21% (23% among films), against a bar of 11% and 64% for predicting no change", "least_change_taken_as_resolved": "26%"}, "refractive index": {"bar": "missed, with an error in a change of 4.1% among films, against a bar of 3.5% and 19% for predicting no change", "least_change_taken_as_resolved": "7%"}, "dielectric constant κ": {"bar": "missed, with an error in a change of 37% (45% among films), against a bar of 15% and 90% for predicting no change", "least_change_taken_as_resolved": "57%"}, "mean bond length": {"bar": "missed, with an error in a change of 2.7% among films, against a bar of 2% and 22% for predicting no change", "least_change_taken_as_resolved": "4%"}, "mean coordination number": {"bar": "missed, with an error in a change of 13% (15% among films), against a bar of 10% and 69% for predicting no change", "least_change_taken_as_resolved": "17%"}}}, "atoms_in_the_cell": {"Al": 9, "Ga": 5, "O": 63, "Sn": 21}, "density_g_per_cm3": 5.89, "youngs_modulus_gpa": 129.897, "mean_coordination": 5.457, "mean_bond_length_angstrom": 1.986, "formation_energy_ev_per_atom": -2.108, "bulk_modulus_gpa": 119.378, "shear_modulus_gpa": 49.254, "failures": [], "structure_from_the_learned_potential": {"cubic_cell_side_angstrom": 10.506, "positions_angstrom": {"Al": [[8.21, 4.527, 4.386], [2.712, 7.786, 9.92], [8.692, 7.798, 5.208], [4.379, 9.241, 8.005], [4.399, 2.497, 1.765], [7.115, 0.785, 1.053], [10.222, 7.489, 0.656], [1.838, 3.203, 3.133], [8.733, 2.915, 7.227]], "Ga": [[6.518, 5.055, 1.64], [0.262, 6.405, 3.756], [7.654, 3.303, 9.823], [7.621, 5.449, 6.916], [0.992, 9.546, 4.682]], "O": [[0.975, 0.327, 0.476], [8.663, 8.658, 6.723], [6.5, 1.851, 10.177], [2.801, 8.333, 8.198], [1.967, 4.375, 8.566], [8.936, 0.996, 0.82], [6.954, 6.87, 7.905], [0.059, 3.257, 10.343], [0.381, 2.285, 2.577], [3.234, 8.175, 1.136], [5.498, 2.48, 5.0], [1.502, 4.662, 2.269], [6.968, 1.779, 7.336], [0.931, 7.122, 2.16], [3.796, 0.743, 1.389], [4.796, 8.198, 6.508], [2.878, 6.026, 10.473], [5.167, 8.576, 2.932], [9.344, 1.439, 6.36], [2.654, 8.533, 4.663], [7.988, 4.036, 0.975], [1.508, 9.915, 2.858], [4.345, 0.343, 6.93], [3.907, 5.823, 3.521], [3.538, 2.838, 3.344], [9.282, 8.639, 1.719], [6.447, 9.743, 8.257], [4.172, 10.336, 9.431], [6.844, 6.842, 1.09], [4.949, 4.201, 1.14], [3.426, 3.455, 5.966], [7.481, 10.498, 2.705], [7.255, 8.05, 4.21], [8.893, 7.769, 9.724], [1.449, 1.318, 8.625], [0.926, 8.151, 10.007], [10.395, 3.8, 7.202], [6.734, 9.543, 0.511], [5.255, 4.855, 8.923], [3.987, 2.408, 8.932], [8.79, 2.207, 8.854], [6.08, 1.926, 2.171], [3.202, 5.942, 6.856], [1.023, 3.463, 4.739], [1.682, 0.904, 5.148], [5.792, 5.436, 6.039], [7.902, 3.832, 5.997], [2.887, 2.893, 0.684], [10.15, 5.728, 0.3], [4.373, 0.115, 4.138], [1.299, 5.996, 5.243], [4.898, 7.775, 9.196], [8.526, 2.667, 3.877], [0.817, 8.99, 6.596], [0.291, 6.507, 7.817], [10.188, 8.028, 4.369], [6.873, 10.465, 5.359], [8.576, 6.074, 5.434], [9.473, 5.127, 3.21], [9.415, 10.204, 8.617], [9.873, 0.05, 4.034], [8.306, 4.555, 8.517], [6.628, 4.73, 3.492]], "Sn": [[2.182, 7.551, 6.342], [8.019, 0.023, 7.102], [4.999, 6.346, 7.652], [10.269, 1.244, 9.65], [7.21, 8.516, 2.223], [3.623, 4.218, 9.815], [10.324, 1.871, 4.679], [3.616, 1.484, 5.433], [4.854, 4.391, 4.592], [6.885, 1.474, 3.972], [10.213, 8.384, 8.245], [5.491, 1.209, 8.514], [2.761, 6.275, 1.974], [5.505, 9.026, 4.868], [3.447, 9.639, 2.518], [10.484, 4.859, 8.981], [10.045, 4.087, 1.563], [6.915, 8.079, 9.586], [1.71, 4.394, 6.492], [10.228, 10.477, 2.037], [2.749, 1.117, 10.097]]}}, "structure_relaxed_by_dft": {"cubic_cell_side_angstrom": 10.488, "positions_angstrom": {"Al": [[8.199, 4.521, 4.375], [2.75, 7.774, 9.891], [8.692, 7.791, 5.204], [4.369, 9.227, 7.973], [4.393, 2.481, 1.766], [7.097, 0.797, 1.055], [10.221, 7.483, 0.652], [1.838, 3.187, 3.102], [8.708, 2.916, 7.213]], "Ga": [[6.502, 5.047, 1.64], [0.259, 6.388, 3.738], [7.6, 3.317, 9.79], [7.614, 5.454, 6.902], [1.004, 9.533, 4.682]], "O": [[0.971, 0.312, 0.463], [8.64, 8.642, 6.72], [6.465, 1.846, 10.161], [2.803, 8.297, 8.158], [1.963, 4.38, 8.551], [8.915, 1.01, 0.826], [6.938, 6.867, 7.914], [0.072, 3.249, 10.317], [0.38, 2.27, 2.559], [3.239, 8.156, 1.133], [5.495, 2.479, 4.991], [1.493, 4.658, 2.261], [6.937, 1.785, 7.328], [0.935, 7.12, 2.146], [3.816, 0.736, 1.371], [4.827, 8.181, 6.509], [2.88, 6.01, 10.452], [5.168, 8.546, 2.918], [9.309, 1.434, 6.352], [2.671, 8.504, 4.687], [7.967, 4.026, 0.969], [1.522, 9.901, 2.852], [4.329, 0.336, 6.907], [3.892, 5.798, 3.525], [3.527, 2.806, 3.344], [9.277, 8.627, 1.716], [6.42, 9.724, 8.256], [4.135, 10.303, 9.406], [6.839, 6.835, 1.082], [4.926, 4.191, 1.144], [3.431, 3.441, 5.969], [7.472, 10.483, 2.705], [7.255, 8.032, 4.208], [8.883, 7.762, 9.709], [1.433, 1.312, 8.586], [0.947, 8.134, 9.977], [10.376, 3.784, 7.184], [6.718, 9.535, 0.516], [5.258, 4.833, 8.912], [3.965, 2.405, 8.909], [8.759, 2.217, 8.841], [6.076, 1.935, 2.174], [3.203, 5.919, 6.827], [1.041, 3.448, 4.722], [1.68, 0.896, 5.156], [5.789, 5.442, 6.034], [7.879, 3.824, 5.981], [2.868, 2.879, 0.693], [10.137, 5.72, 0.299], [4.376, 0.111, 4.121], [1.282, 5.97, 5.235], [4.865, 7.755, 9.203], [8.528, 2.673, 3.868], [0.807, 8.995, 6.599], [0.289, 6.508, 7.787], [10.189, 8.021, 4.37], [6.856, 10.444, 5.356], [8.582, 6.065, 5.418], [9.442, 5.123, 3.187], [9.38, 10.199, 8.613], [9.852, 0.054, 4.033], [8.298, 4.567, 8.501], [6.615, 4.728, 3.493]], "Sn": [[2.133, 7.516, 6.343], [7.987, 0.024, 7.099], [4.984, 6.337, 7.646], [10.242, 1.253, 9.631], [7.208, 8.505, 2.226], [3.614, 4.203, 9.804], [10.315, 1.867, 4.691], [3.615, 1.483, 5.404], [4.851, 4.391, 4.604], [6.89, 1.476, 3.973], [10.197, 8.389, 8.24], [5.463, 1.198, 8.499], [2.759, 6.264, 1.97], [5.494, 9.001, 4.857], [3.457, 9.624, 2.502], [10.464, 4.858, 8.961], [10.021, 4.071, 1.551], [6.894, 8.063, 9.589], [1.714, 4.374, 6.48], [10.218, 10.476, 2.038], [2.727, 1.111, 10.074]]}}, "run_times": ["melt and quench on the learned potential PET-MAD-S 1.6, 6 runs (98 to 103 atoms): 4,586 to 11,640 s each on 4 vCPUs (AMD EPYC, Intel Xeon).", "r²SCAN+rVV10 relaxation in VASP, 6 runs (98 to 103 atoms): 464 to 929 s each on 16 vCPUs (AMD EPYC, Intel Xeon).", "r²SCAN response to a field in VASP, 4 runs (98 to 103 atoms): 1,102 to 2,092 s each on 16 vCPUs (AMD EPYC, Intel Xeon).", "r²SCAN+rVV10 force constants in VASP, 4 runs (98 to 103 atoms): 1,088 to 1,468 s each on 16 vCPUs (AMD EPYC, Intel Xeon).", "r²SCAN+rVV10 elastic constants in VASP, 6 runs (98 to 103 atoms): 1,411 to 2,490 s each on 16 vCPUs (AMD EPYC, Intel Xeon).", "HSE06 levels in VASP, 4 runs (98 to 103 atoms): 255 to 368 s each on 16 vCPUs (AMD EPYC, Intel Xeon).", "r²SCAN optical spectrum in VASP, 4 runs (98 to 103 atoms): 1,140 to 2,335 s each on 16 vCPUs (AMD EPYC, Intel Xeon)."]}